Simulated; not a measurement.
{"formula": "Sb2XeF14", "space_group": "P-1", "property": "electric field gradients and quadrupole couplings", "method": {"name": "r²SCAN+rVV10", "program": "dft", "known_error": "In our tests on 74 crystals, 83 quadrupole couplings of various elements lay typically 10% from the measured ones, and within 25% four times in five, though small ones can be far off."}, "notes": ["The gradients are for atoms at rest. Vzz is the tensor's principal value of largest size. A coupling is the size of eQVzz/h, for the isotope's tabulated quadrupole moment Q (Stone, IAEA, INDC(NDS)-0833, 2021). A site's number counts its element's sites in the structure's order.", "Spin–orbit coupling is left out, which can move the gradients at and beside Sb and Xe. In our tests it moved some heavy elements' by next to nothing, and Bi's in Bi₂Se₃ by over half.", "The remaining notes are on the crystal's structure and ground state.", "In a crystal of molecules, the gap in r²SCAN+rVV10 was typically 35 to 45% narrower than by G₀W₀ in our tests."], "values": {"sites": {"Sb1": {"Vzz_1e21_V_per_m2": 10.7, "asymmetry": 0.69, "Vzz_axis": "towards a neighbouring F", "isotope": "121Sb", "quadrupole_coupling_size_MHz": 141, "highest_NQR_line_MHz": 39.1}, "Sb2": {"Vzz_1e21_V_per_m2": 13.7, "asymmetry": 0.27, "Vzz_axis": "towards a neighbouring F", "isotope": "121Sb", "quadrupole_coupling_size_MHz": 181, "highest_NQR_line_MHz": 53.4}, "Xe": {"Vzz_1e21_V_per_m2": -252, "asymmetry": 0.06, "isotope": "131Xe", "quadrupole_coupling_size_MHz": 694, "highest_NQR_line_MHz": 347}, "F1": {"Vzz_1e21_V_per_m2": 16.8, "asymmetry": 0.11}, "F2": {"Vzz_1e21_V_per_m2": 16.9, "asymmetry": 0.05}, "F3": {"Vzz_1e21_V_per_m2": 16.4, "asymmetry": 0.05}, "F4": {"Vzz_1e21_V_per_m2": 17.6, "asymmetry": 0.03}, "F5": {"Vzz_1e21_V_per_m2": 18.2, "asymmetry": 0.05}, "F6": {"Vzz_1e21_V_per_m2": 18.0, "asymmetry": 0.12}, "F7": {"Vzz_1e21_V_per_m2": 17.8, "asymmetry": 0.04}, "F8": {"Vzz_1e21_V_per_m2": 17.2, "asymmetry": 0.09}, "F9": {"Vzz_1e21_V_per_m2": 24.5, "asymmetry": 0.24}, "F10": {"Vzz_1e21_V_per_m2": 17.6, "asymmetry": 0.08}, "F11": {"Vzz_1e21_V_per_m2": 16.6, "asymmetry": 0.02}, "F12": {"Vzz_1e21_V_per_m2": 25.9, "asymmetry": 0.18}, "F13": {"Vzz_1e21_V_per_m2": 17.3, "asymmetry": 0.09}, "F14": {"Vzz_1e21_V_per_m2": 34.2, "asymmetry": 0.05}}}, "structure": {"cell": {"a": 7.822, "b": 8.051, "c": 9.302, "alpha": 68.31, "beta": 87.85, "gamma": 65.14}, "sites": [["Sb", "2i", 0.0094, 0.1727, 0.2082], ["Sb", "2i", 0.3063, 0.1187, 0.7293], ["Xe", "2i", 0.3121, 0.5431, 0.2526], ["F", "2i", 0.0864, 0.2673, 0.801], ["F", "2i", 0.1317, 0.9721, 0.1319], ["F", "2i", 0.1585, 0.3056, 0.1223], ["F", "2i", 0.1595, 0.011, 0.4017], ["F", "2i", 0.1664, 0.6875, 0.9827], ["F", "2i", 0.1629, 0.9621, 0.7132], ["F", "2i", 0.1498, 0.6349, 0.7211], ["F", "2i", 0.1885, 0.2867, 0.5231], ["F", "2i", 0.2066, 0.6411, 0.4097], ["F", "2i", 0.3958, 0.9311, 0.9336], ["F", "2i", 0.4356, 0.2654, 0.7381], ["F", "2i", 0.4888, 0.3971, 0.1472], ["F", "2i", 0.5028, 0.9532, 0.6557], ["F", "2i", 0.4898, 0.6305, 0.5837]], "relaxed_in": "r²SCAN+rVV10", "starting_structure": "a measured one from the Crystallography Open Database"}, "ground_state": {"method": "r²SCAN+rVV10", "program": "dft", "energy_above_hull_meV_per_atom": 12, "magnetic_order": "none"}, "notes_on_the_results": {"notes": ["By Löwdin's projections, Sb1's p orbital along the axis of Vzz holds 0.48 electrons, and the two across it 0.48 each on average; Sb2's p orbital along the axis of Vzz holds 0.48 electrons, and the two across it 0.48 each on average. These counts move charge from anions to cations, so they compare only between sites with like neighbours, and to about 0.03 electron. In our tests an imbalance of under 0.2 electron followed the gradient poorly.", "The remaining notes are on the crystal's structure and ground state.", "Its volume ends 9% smaller than in the measured structure from which it began. The calculation leaves out thermal and zero-point expansion."]}, "run_times": {"this_property": ["r²SCAN+rVV10 single point with electric field gradients (34 atoms, 80 k-points): 52 s on 16 vCPUs (Intel Xeon).", "r²SCAN+rVV10 single point (34 atoms, 80 k-points): 62 s on 16 vCPUs (Intel Xeon).", "Together these used 30 vCPU-minutes."]}}